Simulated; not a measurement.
{"formula": "YCo5P2", "space_group": "Immm", "property": "relaxed structure and formation energy", "method": {"name": "r²SCAN", "program": "dft", "known_error": "On magnetic metals in our tests, it missed measured formation enthalpies by 0.08 eV per atom and volumes by 2% on average. Its competing phases and elements may have used any of our builds. Put on one zero, their energies agreed within 0.13 meV per atom in nine of ten, but about one magnetic run in fifty ended in another state."}, "notes": ["A learned potential took the relaxation's first steps, and DFT finished it. No distortion of lower symmetry was looked for, except any that an order of spins or orbitals brings, so the crystal may be unstable against one.", "The hull is built from a list of measured and predicted phases of these elements, in the same method. Most of those were relaxed by a learned potential and then loosely by DFT, which in a few left the potential's cell as it was.", "In our tests the cohesive energies of 22 transition metals missed by 0.4 eV per atom on average, and a compound carries its elements' errors in proportion.", "The states at the Fermi level are averaged over about 0.1 eV.", "A label such as Co1 counts that element's sites, in the structure's order.", "The formation energy is relative to hcp Y (ferromagnetic in r²SCAN, unlike the real metal; the moments lower that metal by about 40 meV per Y atom), ferromagnetic fcc Co (lower in r²SCAN than its usual form) and black P (measured enthalpies usually start from red P or else from white P, which lies higher).", "Our list of phases has no other structure of this formula, so none was compared.", "r²SCAN puts the magnetic metals Cr, Fe and Co too low in energy beside many of their compounds, so one that has been made can seem unstable, most of all where that element is among its competing phases. In our tests, the formation energies of CoSb, Co₂P, Zr₂Co, HfCo₂, FeGe, FeSi and Cr₃Si lay about 0.1 to 0.2 eV per atom above measured ones, but those of Pt's alloys with Cr or Fe (CrPt₃, FePt, FePt₃ and Fe₃Pt) lay about as far below.", "r²SCAN can give a metal moments that are too large, or that the real one lacks, and can choose the wrong order."], "structure": {"cell": {"a": 3.626, "b": 6.342, "c": 8.689}, "sites": [["Y", "2a", 0, 0, 0], ["Co", "2d", 0.5, 0, 0.5], ["Co", "8l", 0, 0.1888, 0.3521], ["P", "4j", 0.5, 0, 0.2553]], "relaxed_in": "r²SCAN", "before_relaxation": {"source": "a calculated one from the Alexandria database", "space_group": "Immm", "cell": {"a": 3.575, "b": 6.392, "c": 8.803}, "sites": [["Y", "2a", 0, 0, 0], ["Co", "2d", 0.5, 0, 0.5], ["Co", "8l", 0, 0.1907, 0.35], ["P", "4j", 0.5, 0, 0.256]]}}, "values": {"formation_energy_eV_per_atom": -0.534, "energy_above_hull_meV_per_atom": 134, "cohesive_energy_eV_per_atom": 4.85, "band_gap_eV": 0.0, "states_at_fermi_level_per_eV_per_atom": 0.53, "unenhanced_sommerfeld_coefficient_mJ_per_K2_per_mol_of_atoms": 1.26, "density_g_per_cm3": 7.4, "volume_Å3_per_atom": 12.49, "magnetic_order": "antiferromagnetic", "kind_of_order_is_decided_in_this_method": true, "net_moment_μB_per_formula_unit": 0.0, "dimensions_of_bonding": 3, "is_polar": false, "nearest_neighbours_Å": {"Co–P": 2.13, "Y–P": 2.86}, "neighbours": {"Y": "4 P at 2.86 Å, 14 Co (8 at 2.97, 2 at 3.17 and 4 at 3.29 Å) and 2 Y at 3.63 Å [4 more P at 3.82 Å]", "Co1": "2 P at 2.13 Å (180° apart), 8 Co at 2.52 Å and 2 Y at 3.17 Å", "Co2": "3 P (1 at 2.18 and 2 at 2.33 Å), 6 Co at 2.39 to 2.65 Å and 3 Y (2 at 2.97 and 1 at 3.29 Å)", "P": "7 Co (1 at 2.13, 2 at 2.18 and 4 at 2.33 Å) and 2 Y at 2.86 Å"}, "lowest_mixture_of_other_formulas": [{"formula": "YCo5P3", "space_group": "Pnma", "share_of_atoms": 0.562, "formation_energy_eV_per_atom": -0.772, "structure_is_from": "the Materials Project"}, {"formula": "Co", "share_of_atoms": 0.312}, {"formula": "YP", "space_group": "Fm-3m", "share_of_atoms": 0.125, "formation_energy_eV_per_atom": -1.872, "structure_is_from": "the Materials Project"}], "energy_above_that_mixture_meV_per_atom": 134}, "notes_on_the_results": {"notes": ["Through its 4 P, Y shares edges with 2 Y and 4 Co, and corners with 20 Co. Through its 2 P, Co1 shares corners with 4 Y and 12 Co (Co–P–Co 69 to 115°). Through its 3 P, Co2 shares edges with 1 Y and 3 Co, and corners with 4 Y and 12 Co (Co–P–Co 69 to 138°)."]}, "run_times": {"relaxation_and_ground_state": ["The learned potential PET-OMat, first guess at the structure, which DFT may not use (8 atoms): 10 s on 4 vCPUs (AMD EPYC).", "r²SCAN single point, 6 runs (8 atoms): from 5 s (320 k-points, light settings) to 20 s (320 k-points, spin-polarised, light settings) on 4 vCPUs (AMD EPYC), summing to 69 s.", "r²SCAN single point, 10 runs (spin-polarised): from 8 s (16 atoms, 180 k-points, light settings) to 80 s (16 atoms, 576 k-points) on 16 vCPUs, summing to 5.1 min.", "r²SCAN relaxation, 5 runs (spin-polarised, 6 steps): from 12 s (8 atoms, 432 k-points) to 63 s (16 atoms, 192 k-points) on 16 vCPUs, summing to 2.6 min.", "r²SCAN single point, 2 runs (8 atoms, 320 k-points, spin-polarised, light settings): 89 to 90 s each on 4 vCPUs (AMD EPYC).", "r²SCAN single point, 6 runs (16 atoms, spin-polarised, light settings): from 38 s (180 k-points) to 4.0 min (160 k-points) on 16 vCPUs, summing to 12 min.", "r²SCAN single point with band energies (16 atoms, 576 k-points, bands at 320 k-points, spin-polarised): 60 s on 16 vCPUs (AMD EPYC).", "Together these used 5.9 vCPU-hours."]}}